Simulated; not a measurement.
{"formula": "Cr3Ni5", "space_group": "Cmmm", "property": "relaxed structure and formation energy", "method": {"name": "r²SCAN", "program": "dft", "known_error": "On magnetic metals in our tests, it missed measured formation enthalpies by 0.08 eV per atom and volumes by 2% on average. Its competing phases and elements may have used one too. Put on one zero, their energies agreed within 0.13 meV per atom in nine of ten, but about one magnetic run in fifty ended in another state."}, "notes": ["A learned potential took the relaxation's first steps, and DFT finished it. No distortion of lower symmetry was looked for, except any that an order of spins or orbitals brings, so the crystal may be unstable against one.", "The hull is built from a list of measured and predicted phases of these elements, in the same method. Most of those were relaxed by a learned potential and then loosely by DFT, which in a few left the potential's cell as it was.", "In our tests the cohesive energies of 22 transition metals missed by 0.4 eV per atom on average, and a compound carries its elements' errors in proportion.", "The states at the Fermi level are averaged over about 0.1 eV.", "A label such as Cr1 counts that element's sites, in the structure's order.", "The formation energy is relative to antiferromagnetic bcc Cr and ferromagnetic fcc Ni.", "Our list of phases has no other structure of this formula, so none was compared.", "r²SCAN puts the magnetic metals Cr, Fe and Co too low in energy beside many of their compounds, so one that has been made can seem unstable, most of all where that element is among its competing phases. In our tests, the formation energies of CoSb, Co₂P, Zr₂Co, HfCo₂, FeGe, FeSi and Cr₃Si lay about 0.1 to 0.2 eV per atom above measured ones, but those of Pt's alloys with Cr or Fe (CrPt₃, FePt, FePt₃ and Fe₃Pt) lay about as far below.", "r²SCAN can give a metal moments that are too large, or that the real one lacks, and can choose the wrong order.", "r²SCAN's large moments on Cr made several metals' volumes over 5% too large in our tests."], "structure": {"cell": {"a": 7.112, "b": 7.225, "c": 3.537}, "sites": [["Cr", "2a", 0, 0, 0], ["Cr", "4h", 0.252, 0, 0.5], ["Ni", "2b", 0.5, 0, 0], ["Ni", "4e", 0.25, 0.25, 0], ["Ni", "4j", 0, 0.2538, 0.5]], "relaxed_in": "r²SCAN", "before_relaxation": {"source": "a calculated one from the Alexandria database", "space_group": "Cmmm", "cell": {"a": 7.073, "b": 7.293, "c": 3.513}, "sites": [["Cr", "2a", 0, 0, 0], ["Cr", "4h", 0.2475, 0, 0.5], ["Ni", "2b", 0.5, 0, 0], ["Ni", "4e", 0.25, 0.25, 0], ["Ni", "4j", 0, 0.253, 0.5]]}}, "values": {"formation_energy_eV_per_atom": 0.034, "energy_above_hull_meV_per_atom": 34, "cohesive_energy_eV_per_atom": 4.18, "band_gap_eV": 0.0, "states_at_fermi_level_per_eV_per_atom": 0.95, "unenhanced_sommerfeld_coefficient_mJ_per_K2_per_mol_of_atoms": 2.24, "density_g_per_cm3": 8.21, "volume_Å3_per_atom": 11.36, "magnetic_order": "ferrimagnetic", "kind_of_order_is_decided_in_this_method": true, "net_moment_μB_per_formula_unit": 4.4, "dimensions_of_bonding": 3, "is_polar": false, "nearest_neighbours_Å": {"Cr–Ni": 2.5, "Ni–Ni": 2.51, "Cr–Cr": 2.52}, "neighbours": {"Cr1": "4 Cr at 2.52 Å and 8 Ni (4 at 2.53 and 4 at 2.55 Å) [cuboctahedron]", "Cr2": "10 Ni (4 at 2.50, 4 at 2.53 and 2 at 2.56 Å) and 2 Cr at 2.52 Å [cuboctahedron]", "Ni1": "4 Cr at 2.50 Å and 8 Ni (4 at 2.51 and 4 at 2.53 Å) [cuboctahedron]", "Ni2": "6 Ni (4 at 2.51 and 2 at 2.53 Å) and 6 Cr at 2.53 Å [cuboctahedron]", "Ni3": "6 Cr (2 at 2.50, 2 at 2.55 and 2 at 2.56 Å) and 6 Ni at 2.51 Å [cuboctahedron]"}, "lowest_mixture_of_other_formulas": [{"formula": "Ni", "share_of_atoms": 0.625}, {"formula": "Cr", "share_of_atoms": 0.375}], "energy_above_that_mixture_meV_per_atom": 34}, "notes_on_the_results": {"notes": ["The relaxed crystal is itself among the listed phases, one from Alexandria."]}, "run_times": {"relaxation_and_ground_state": ["The learned potential PET-OMat, first guess at the structure, which DFT may not use (8 atoms): 8 s on 4 vCPUs (AMD EPYC).", "r²SCAN single point (8 atoms, 120 k-points, spin-polarised): 98 s on 4 vCPUs (AMD EPYC).", "r²SCAN relaxation, 2 runs (spin-polarised, 6 steps): 14 s (8 atoms, 448 k-points) and 34 s (16 atoms, 216 k-points) on 16 vCPUs (AMD EPYC).", "r²SCAN single point, 5 runs (8 atoms, 512 k-points, light settings): from 10 s to 27 s (spin-polarised) on 4 vCPUs (AMD EPYC), summing to 86 s.", "r²SCAN single point, 12 runs (spin-polarised): from 12 s (16 atoms, 256 k-points, light settings) to 39 s (16 atoms, 500 k-points) on 16 vCPUs (AMD EPYC), summing to 4.2 min.", "r²SCAN single point with band energies (8 atoms, 1,008 k-points, bands at 372 k-points, spin-polarised): 21 s on 16 vCPUs (AMD EPYC).", "Together these used 98 vCPU-minutes."]}}